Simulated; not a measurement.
{"formula": "Eu5Sn3H", "space_group": "I4/mcm", "property": "surface energy and work function", "of": {"face": "(1 0 2)", "termination": "Eu, with Sn at 0.09 Å beneath it as cut"}, "method": {"name": "r²SCAN on a slab", "program": "dft", "known_error": "In our r²SCAN tests on four faces of Fe and Ni, work functions were 0.25 to 1.0 eV too low, and Fe's mean surface energy matched measurement; other magnets' are untested."}, "notes": ["The slab was started in the crystal's magnetic order, and no other was tried at the face.", "The surface stress is rough: in our test on one face of a metal, it went from 0.8 to 1.9 N/m with the mesh and the thickness.", "The moments are sizes, for each element's outermost atoms, however deep those lie. Each is within a sphere whose radius is about 0.4 of its atom's shortest bond, so a change in that bond at the face changes the value by that alone.", "The cut breaks 14.7 Eu–Sn (3.33 to 3.85 Å), 8.4 Eu–Eu (3.61 to 3.93 Å) and 2.1 Eu–H (2.46 Å) bonds per nm², for the two new faces together.", "The slab is bare and stoichiometric. A learned potential (PET-OMat) chose its cut and starting positions, from which r²SCAN relaxed it. A reconstruction may have been missed, and no other thickness was tried.", "The values leave out spin–orbit coupling.", "The remaining notes are on the crystal's structure and ground state.", "r²SCAN can make the volume of a compound of divalent Eu 5% too small.", "r²SCAN can choose the wrong magnetic order in a metal."], "caution": "The crystal's structure or ground state is in some doubt; see the notes after the results.", "structure": {"cell": {"a": 8.41, "c": 15.192}, "sites": [["Eu", "4c", 0, 0, 0], ["Eu", "16l", 0.1644, 0.6644, 0.1519], ["Sn", "4a", 0, 0, 0.25], ["Sn", "8h", 0.3766, 0.8766, 0], ["H", "4b", 0, 0.5, 0.25]], "relaxed_in": "r²SCAN", "starting_structure": "a calculated one from the Materials Project", "slab": {"atoms": 72, "thickness_A": 11.3, "surface_cell": {"a": 8.41, "b": 22.67, "gamma": 90.0}}}, "values": {"surface_energy_J_per_m2": 0.72, "work_function_eV": 2.95, "tensile_surface_stress_averaged_over_directions_N_per_m": 0.1, "outer_atoms_move_out_from_slab_middle_A": {"Eu": -0.13}, "moment_within_spheres_of_topmost_atoms_μB": {"Eu": 6.95}, "their_moment_within_spheres_in_the_crystal_μB": {"Eu": 6.64}}, "ground_state": {"method": "r²SCAN", "program": "dft", "energy_above_hull_meV_per_atom": 0, "magnetic_order": "antiferromagnetic"}, "notes_on_the_results": {"notes": ["The remaining notes are on the crystal's structure and ground state.", "In its magnetic order, a distortion shifts atoms by up to 0.06 Å, which is averaged out in the structure that is given.", "r²SCAN puts europium's filled 4f states too high, which often closes a gap. In that functional the crystal's electrons nearly fill whole bands, so the real one may well be a semiconductor.", "Spin–orbit coupling takes the ground state's density of states at the Fermi level from 1.14 to 2.15 per eV per atom. So large a change may come from a sharp peak, and is then unreliable."]}, "run_times": {"this_property": ["The learned potential PET-OMat, first guess at the structure, which DFT may not use (36 atoms): 12 s on 4 vCPUs (AMD EPYC).", "The learned potential PET-OMat, screening and relaxations of candidate slabs, 3 runs (at most 96 atoms): from 1.9 min (1 face) to 3.3 min (6 faces) on 16 vCPUs (AMD EPYC), summing to 7.2 min.", "r²SCAN relaxation in a fixed cell, 3 runs (72 atoms, spin-polarised, cell with vacuum, 7 steps): from 9.8 min (10 k-points) to 26 min (15 k-points) on 32 vCPUs, summing to 47 min.", "r²SCAN relaxation in a fixed cell, 2 runs (36 atoms, 25 k-points, spin-polarised, cell with vacuum, 5 steps): 1.8 to 9.2 min each on 16 vCPUs.", "r²SCAN single point, 3 runs (72 atoms, spin-polarised, cell with vacuum): from 8.7 min to 23 min (both of those: 28 k-points) on 32 vCPUs, summing to 41 min.", "r²SCAN single point, 5 runs (36 atoms, spin-polarised): from 90 s (245 k-points) to 6.1 min (49 k-points, cell with vacuum) on 16 vCPUs (AMD EPYC), summing to 19 min.", "Together these used 57 vCPU-hours.", "These runs were for 5 cuts of its faces together."]}}